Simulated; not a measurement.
{"formula": "MgCd2Br6", "space_group": "C2/m", "property": "electric field gradients and quadrupole couplings", "method": {"name": "r²SCAN+rVV10", "program": "dft", "known_error": "In our tests on 74 crystals, 83 quadrupole couplings of various elements lay typically 10% from the measured ones, and within 25% four times in five, though small ones can be far off."}, "notes": ["The gradients are for atoms at rest. Vzz is the tensor's principal value of largest size. A coupling is the size of eQVzz/h, for the isotope's tabulated quadrupole moment Q (Stone, IAEA, INDC(NDS)-0833, 2021). A site's number counts its element's sites in the structure's order.", "The remaining notes are on the crystal's structure and ground state.", "The gap of a halide in r²SCAN+rVV10 is typically 25 to 35% too narrow, by our tests."], "structure": {"cell": {"a": 16.945, "b": 3.927, "c": 7.78, "beta": 102.07}, "sites": [["Mg", "2a", 0, 0, 0], ["Cd", "4i", 0.3342, 0, 0.6683], ["Br", "4i", 0.1619, 0, 0.0786], ["Br", "4i", 0.1664, 0, 0.5833], ["Br", "4i", 0.5016, 0, 0.7631]], "relaxed_in": "r²SCAN+rVV10", "starting_structure": "a calculated one from the Alexandria database"}, "values": {"sites": {"Mg": {"Vzz_1e21_V_per_m2": 0.18, "asymmetry": 0.07, "isotope": "25Mg", "quadrupole_coupling_size_MHz": 0.867, "highest_NQR_line_MHz": 0.26}, "Cd": {"Vzz_1e21_V_per_m2": 0.92, "asymmetry": 0.59}, "Br1": {"Vzz_1e21_V_per_m2": -5.0, "asymmetry": 0.09, "Vzz_axis": "at 28° to its shortest bond (to Mg)", "isotope": "79Br", "quadrupole_coupling_size_MHz": 37.3, "highest_NQR_line_MHz": 18.7}, "Br2": {"Vzz_1e21_V_per_m2": -3.64, "asymmetry": 0.31, "Vzz_axis": "at 58° to its shortest bond (to Cd)", "isotope": "79Br", "quadrupole_coupling_size_MHz": 27.2, "highest_NQR_line_MHz": 13.8}, "Br3": {"Vzz_1e21_V_per_m2": -5.68, "asymmetry": 0.47, "Vzz_axis": "at 49° to its shortest bond (to Mg)", "isotope": "79Br", "quadrupole_coupling_size_MHz": 42.4, "highest_NQR_line_MHz": 22.0}}}, "ground_state": {"method": "r²SCAN+rVV10", "program": "dft", "energy_above_hull_meV_per_atom": 5, "magnetic_order": "none"}, "notes_on_the_results": {"notes": ["By Löwdin's projections, Br1's p orbital along the axis of Vzz holds 1.90 electrons, and the two across it 1.87 each on average; Br2's p orbital along the axis of Vzz holds 1.88 electrons, and the two across it 1.86 each on average; Br3's p orbital along the axis of Vzz holds 1.92 electrons, and the two across it 1.88 each on average. These counts move charge from anions to cations, so they compare only between sites with like neighbours, and to about 0.03 electron. In our tests an imbalance of under 0.2 electron followed the gradient poorly."]}, "run_times": {"this_property": ["r²SCAN+rVV10 single point with electric field gradients (9 atoms, 160 k-points): 33 s on 4 vCPUs (Intel Xeon).", "r²SCAN+rVV10 single point (9 atoms, 160 k-points): 43 s on 4 vCPUs (Intel Xeon).", "Together these used 5.1 vCPU-minutes."]}}